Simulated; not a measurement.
{"formula": "CrAlSi", "space_group": "Fdd2", "property": "orbital make-up of the electronic states", "method": {"name": "r²SCAN, with Löwdin's projections of the states", "program": "our DFT code", "known_error": "In our tests on 61 crystals, our DFT code and VASP agreed within 0.05 eV on a centre and 1 point on a share nine times in ten, but another choice of orbitals often changes a share by 10 to 60% of itself, and typically moves a centre by 0.1 eV, or by 0.3 for an early metal's d and 0.7 for a metal's p."}, "notes": ["Our DFT code projects the states on free atoms' orbitals, made orthogonal by Löwdin's method, and our own script averages over energy, so counts and shares are approximate.", "A shell's centre is the mean energy of the middle 80% of its filled states, over all its element's atoms, and its marks are the means around their 10% and 90% points. Its count includes its share of the bonds, so a formally empty shell has one too.", "Energies are from the Fermi level, and states are counted down to −17 eV. A shell may have gaps between its marks, so its centre is a mean and needn't be a level. Weight in a distant band can pull a mark far out, and the centre too.", "Densities of states are of both spins, and are converged to about 5%, except beside narrow peaks and in dips. Those at the Fermi level are averaged over about 0.1 eV, so beside a steep edge they take in its tail.", "The rest of the states lies in shells that aren't named, such as most elements' outer s, or in no orbital, as between the atoms. Most metals' empty p shells aren't projected on, so their neighbours' counts and shares take in part of that weight.", "The remaining notes are on the crystal's structure and ground state.", "r²SCAN puts the magnetic metals Cr, Fe and Co too low in energy beside many of their compounds, so one that has been made can seem unstable, most of all where that element is among its competing phases.", "r²SCAN can give a metal moments that are too large, or that the real one lacks, and can choose the wrong order."], "structure": {"cell": {"a": 4.58, "b": 8.453, "c": 7.88}, "sites": [["Cr", "8a", 0, 0, 0], ["Al", "8a", 0, 0, 0.3338], ["Si", "8a", 0, 0, 0.6722]], "relaxed_in": "r²SCAN", "starting_structure": "a calculated one from the Alexandria database"}, "values": {"filled_shells": {"Cr 3d": {"electrons_per_atom": 5.5, "centre_eV": -1.75, "lower_mark_eV": -4.8, "upper_mark_eV": -0.5}, "Al 3p": {"electrons_per_atom": 2.1, "centre_eV": -4.65, "lower_mark_eV": -10.3, "upper_mark_eV": -1.2}, "Si 3p": {"electrons_per_atom": 2.8, "centre_eV": -4.21, "lower_mark_eV": -8.2, "upper_mark_eV": -1.3}}, "states_at_the_fermi_level_per_eV_per_atom": 0.21, "mean_states_per_eV_per_atom_in_ranges_from_the_fermi_level": {"−1.5 to 0 eV": 0.74, "−0.3 to 0 eV": 0.3, "0 to 0.3 eV": 0.16, "0 to 1.5 eV": 0.44}, "shares_at_the_fermi_level_percent": {"Cr 3d": 80, "Si 3p": 8, "Al 3p": 7, "the rest": 5}, "states_at_the_fermi_level_per_eV_per_atom_of_its_element": {"Cr 3d": 0.5, "Al 3p": 0.041, "Si 3p": 0.049}}, "ground_state": {"method": "r²SCAN", "program": "our DFT code", "energy_above_hull_meV_per_atom": 63, "magnetic_order": "ferromagnetic"}, "notes_on_the_results": {"notes": ["Within 1.5 eV of the Fermi level the density of states, per eV and atom and averaged over about 0.1 eV, is highest (1.05) at the lower end of that range. Within 1.5 eV of the Fermi level it is lowest (0.15) at +0.25 eV."]}, "run_times": {"this_property": ["Our DFT code, r²SCAN single point with density of states (6 atoms, 10×10×10 k-mesh, 18×18×18 k-mesh for the density of states, spin-polarised): 46 s on 16 vCPUs (AMD EPYC)."]}}